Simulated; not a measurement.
{"formula": "Hf3Ir5B2", "space_group": "P4/mbm", "property": "Seebeck coefficient against doping and temperature", "of": {"carriers": "electrons"}, "method": {"name": "Boltzmann equation at a constant relaxation time, on r²SCAN's bands with spin–orbit coupling", "program": "The DFT code and BoltzTraP2 26.3.1", "known_error": "In our tests on six undoped semimetals at 300 K, it had the wrong sign in four, and missed the measured coefficients by 9 to 177 μV/K. In later tests with the DFT code on ScAs and WSi₂, whose bands overlap by over 1 eV, it had the right signs, and missed their small coefficients by up to 7 μV/K. Our only test on a doped crystal whose bands overlap by over 0.1 eV in r²SCAN was Cu₃SbSe₄, which is really a semiconductor, and there it missed measured coefficients by up to 340 μV/K. Our checks add no k-points between the lines that a note describes, so a value can occasionally be off by several times what they show, above all where many bands cross near an edge, as in a supercell."}, "notes": ["Each mass is that of one parabolic band with as many electrons and the same conductivity or Seebeck coefficient. Those are of the electrons alone, and count the undoped crystal's own among them. The Seebeck mass is null where no such band was found.", "While one sign of carrier conducts, the coefficient depends on how the relaxation time changes with energy, and not on its length. The second set of values has scattering in proportion to the density of states, which in doped crystals missed measurements by more, nearly always falling short, and sometimes had the wrong sign. Among undoped semimetals it had the measured sign in CoSi, NbP, NbAs, TaAs and ScAs, but on r²SCAN's bands not in Fe₂VAl.", "Doping only moves the Fermi level in the static crystal's bands, which is crude at 10²¹ per cm³. Phonon drag and polarons are left out, and whether the crystal can be so doped or so heated isn't calculated."], "caution": "Some of these results are doubtful; see the notes after them.", "structure": {"cell": {"a": 9.236, "c": 3.376}, "sites": [["Hf", "2a", 0, 0, 0], ["Hf", "4g", 0.1761, 0.6761, 0], ["Ir", "2c", 0, 0.5, 0.5], ["Ir", "8j", 0.0727, 0.2202, 0.5], ["B", "4g", 0.3812, 0.8812, 0]], "relaxed_in": "r²SCAN", "starting_structure": "a measured one from the Crystallography Open Database"}, "values": {"net_doping_per_cm3": [1e+18, 1e+19, 1e+20, 1e+21], "seebeck_coefficient_microvolt_per_K": {"300 K": [-1, -1, -1, -1], "600 K": [-2, -2, -2, -2], "900 K": [-4, -4, -4, -3]}, "seebeck_coefficient_with_scattering_by_density_of_states_microvolt_per_K": {"300 K": [7, 7, 7, 11], "600 K": [11, 11, 11, 18], "900 K": [11, 12, 12, 18]}, "seebeck_coefficient_by_axis_microvolt_per_K": {"a": {"300 K": [-35, -35, -36, -39], "600 K": [-62, -62, -63, -67], "900 K": [-76, -76, -77, -80]}, "c": {"300 K": [0, 0, 0, 0], "600 K": [-1, -1, 0, 0], "900 K": [-2, -2, -2, 0]}}, "conductivity_over_relaxation_time_1e18_per_ohm_m_s": {"300 K": [470, 470, 470, 480], "600 K": [470, 470, 470, 480], "900 K": [470, 470, 470, 470]}, "conductivity_over_relaxation_time_by_axis_1e18_per_ohm_m_s": {"a": {"300 K": [16, 16, 16, 21], "600 K": [17, 17, 18, 22], "900 K": [19, 19, 20, 24]}, "c": {"300 K": [1400, 1400, 1400, 1400], "600 K": [1400, 1400, 1400, 1400], "900 K": [1400, 1400, 1400, 1400]}}, "undoped_seebeck_coefficient_microvolt_per_K": {"300 K": -1, "600 K": -2, "900 K": -4}, "undoped_seebeck_coefficient_with_scattering_by_density_of_states_microvolt_per_K": {"300 K": 7, "600 K": 11, "900 K": 11}, "undoped_seebeck_coefficient_by_axis_microvolt_per_K": {"a": {"300 K": -35, "600 K": -62, "900 K": -76}, "c": {"300 K": 0, "600 K": -1, "900 K": -2}}, "undoped_conductivity_over_relaxation_time_1e18_per_ohm_m_s": {"300 K": 470, "600 K": 470, "900 K": 470}, "undoped_conductivity_over_relaxation_time_by_axis_1e18_per_ohm_m_s": {"a": {"300 K": 16, "600 K": 17, "900 K": 19}, "c": {"300 K": 1400, "600 K": 1400, "900 K": 1400}}, "undoped_carriers_of_each_sign_per_cm3": {"300 K": 1.1e+22, "600 K": 1.1e+22, "900 K": 1.1e+22}, "fermi_level_above_the_conduction_band_bottom_eV": {"300 K": [1.14, 1.14, 1.15, 1.2], "600 K": [1.14, 1.14, 1.14, 1.19], "900 K": [1.13, 1.13, 1.14, 1.19]}, "conductivity_mass_in_electron_masses": {"300 K": [0.87, 0.87, 0.88, 0.91], "600 K": [0.87, 0.88, 0.88, 0.91], "900 K": [0.88, 0.88, 0.88, 0.92]}, "seebeck_mass_in_electron_masses": {"300 K": [null, null, null, null], "600 K": [null, null, null, null], "900 K": [null, null, null, null]}, "highest_power_factor_over_relaxation_time_1e10_W_per_m_K2_s": {"300 K": null, "600 K": 0.2, "900 K": 0.75}, "doping_at_that_power_factor_per_cm3": {"300 K": null, "600 K": 1e+17, "900 K": 1e+17}, "seebeck_coefficient_at_that_power_factor_microvolt_per_K": {"300 K": null, "600 K": -2, "900 K": -4}, "overlap_of_these_bands_eV": 2.03}, "ground_state": {"method": "r²SCAN", "program": "dft", "energy_above_hull_meV_per_atom": 83, "magnetic_order": "none"}, "notes_on_the_results": {"notes": ["The undoped crystal's own electrons and holes change the coefficient by 10 μV/K or more up to 10²¹ per cm³ at 300 K, up to 10²¹ at 600 K and up to 10²¹ at 900 K, and the second set's often at heavier doping and lower temperature too. Those values hang on the overlap, and on giving electrons and holes the same relaxation time. r²SCAN can close a real gap. HSE06 gives these bands no gap.", "The bands have an overlap of 2.03 eV, against an overlap of 2.10 eV without spin–orbit coupling. A narrow gap or an overlap can change much with the method, and these results with it.", "Within 0.3 eV of their bottom, the conduction bands have minima at R (2 valleys), at A (one valley), at A (one valley, 0.06 eV higher), at R (2 valleys, shared by 2 bands, 0.26 eV higher) and further off at other points. Valleys with a barrier of under 15 meV between them count as one. Where two bands cross, the interpolation can make the crossing look like a valley.", "The sums count the calculated bands' states within 1.2 eV of the band edges, with BoltzTraP2's limit on the Fermi function's argument (fd._FD_XMAX) set to 60. For the second set, our script finds the mean squared velocity at each energy in bins of 0.005 meV, on up to eight randomly shifted k-meshes.", "BoltzTraP2 interpolated the bands from 1,465 k-points that symmetry leaves distinct, and misses further points in and around the overlap by about 2 meV. The crystal's lattice planes lie up to 9.2 Å apart, so each k-point near a band edge was put on a line of 12 across the zone, at right angles to those planes. As a check, the sums were repeated with lines of half as many, and on a coarser mesh of the interpolated bands, each time with other random shifts. That changes the given tables of Seebeck coefficients and conductivities by 1% or less, with a coefficient's size taken as at least 86 μV/K and at most 500. Any that it changes by over 5%, or doesn't give, is null, as is an axis's coefficient wherever its conductivity is. So is any mass or power factor that rests on one, or itself changes by over 10%, or whose best doping isn't settled.", "If the real crystal has a gap, even HSE06 may leave it too narrow or closed, since the structure was relaxed without one, which can move the bonds that set it.", "The undoped values hang on the overlap, and the coefficient above all on the assumption that electrons and holes have the same relaxation time. At 300, 600 and 900 K the two sets disagree even in its sign, so the bands alone don't settle it.", "The values without an axis are for grains of all orientations side by side. It can conduct under 5% as well in the plane of a and b as it does at best, so the coefficient there is of little use, and a few carriers of the other sign can set it.", "The highest power factor is sought among the dopings of 10¹⁷ to 10²¹ per cm³ that give the coefficient the carriers' own sign, and leave the Fermi level within 0.5 eV of the overlap. At 600 and 900 K it is still rising at one of those limits. At 600 and 900 K its coefficient is under 100 μV/K in size, so the carriers' own conduction of heat would leave a poor thermoelectric."]}, "run_times": {"this_property": ["r²SCAN+SOC single point with band energies, 9 runs (20 atoms, 192 k-points): from 35 s (bands at 24 k-points) to 3.1 min (bands at 82 k-points) on 16 vCPUs, summing to 16 min.", "r²SCAN+SOC single point with band energies, 8 runs (20 atoms, 192 k-points): from 2.6 min to 26 min (both of those: bands at 106 k-points) on 16 vCPUs (Intel Xeon), summing to 57 min.", "BoltzTraP2, band interpolation and Boltzmann transport, 3 runs (20 atoms, 32 bands): from 62 s (1,141 irreducible k-points) to 1.8 min (1,465 irreducible k-points) on 4 vCPUs (AMD EPYC), summing to 4.1 min.", "BoltzTraP2, band interpolation and search for valleys (20 atoms, 32 bands, 622 irreducible k-points): 8 s on 4 vCPUs (Intel Xeon).", "Together these used 20 vCPU-hours."]}}